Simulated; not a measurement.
{"formula": "Rb2SrHgCl6", "space_group": "P2_1/c", "property": "electric field gradients and quadrupole couplings", "method": {"name": "r²SCAN+rVV10", "program": "dft", "known_error": "These runs use's own PAW data, which differ from the ground state's."}, "notes": ["The gradients are for atoms at rest. Vzz is the tensor's principal value of largest size. A coupling is the size of eQVzz/h, for the isotope's tabulated quadrupole moment Q (Stone, IAEA, INDC(NDS)-0833, 2021). A site's number counts its element's sites in the structure's order.", "Spin–orbit coupling is left out, which can move the gradients at and beside Hg. In our tests it moved some heavy elements' by next to nothing, and Bi's in Bi₂Se₃ by over half.", "We haven't compared a gradient at Hg with measurement, so the known error doesn't cover it.", "The remaining notes are on the crystal's structure and ground state.", "The gap of a halide in r²SCAN+rVV10 is typically 25 to 35% too narrow, by our tests."], "caution": "Some of these results are doubtful; see the notes after them.", "structure": {"cell": {"a": 7.348, "b": 7.744, "c": 12.865, "beta": 124.22}, "sites": [["Rb", "4e", 0.2753, 0.0719, 0.7515], ["Sr", "2a", 0, 0, 0], ["Hg", "2d", 0.5, 0, 0.5], ["Cl", "4e", 0.171, 0.0175, 0.2603], ["Cl", "4e", 0.2459, 0.6904, 0.0443], ["Cl", "4e", 0.3608, 0.2052, 0.046]], "relaxed_in": "r²SCAN+rVV10", "starting_structure": "a calculated one from the Alexandria database"}, "values": {"sites": {"Rb": {"Vzz_1e21_V_per_m2": -1.57, "asymmetry": 0.37, "isotope": "87Rb", "quadrupole_coupling_size_MHz": 5.07, "highest_NQR_line_MHz": 2.59}, "Sr": {"Vzz_1e21_V_per_m2": 0.6, "asymmetry": 0.71, "isotope": "87Sr", "quadrupole_coupling_size_MHz": 4.43, "highest_NQR_line_MHz": 0.708}, "Hg": {"Vzz_1e21_V_per_m2": -3.35, "asymmetry": 0.96, "Vzz_axis": "towards a neighbouring Cl", "isotope": "201Hg", "quadrupole_coupling_size_MHz": 31.4, "highest_NQR_line_MHz": 17.9}, "Cl1": {"Vzz_1e21_V_per_m2": 9.59, "asymmetry": 0.12, "isotope": "35Cl", "quadrupole_coupling_size_MHz": 18.9, "highest_NQR_line_MHz": 9.49}, "Cl2": {"Vzz_1e21_V_per_m2": 8.71, "asymmetry": 0.04, "isotope": "35Cl", "quadrupole_coupling_size_MHz": 17.2, "highest_NQR_line_MHz": 8.61}, "Cl3": {"Vzz_1e21_V_per_m2": 8.34, "asymmetry": 0.1, "isotope": "35Cl", "quadrupole_coupling_size_MHz": 16.5, "highest_NQR_line_MHz": 8.25}}}, "ground_state": {"method": "r²SCAN+rVV10", "program": "dft", "energy_above_hull_meV_per_atom": 42, "magnetic_order": "none"}, "notes_on_the_results": {"notes": ["Where the asymmetry is near 1, Vzz's sign and axis say little."]}, "run_times": {"this_property": ["r²SCAN+rVV10 single point with electric field gradients (20 atoms, 72 k-points): 69 s on 4 vCPUs (Intel Xeon)."]}}